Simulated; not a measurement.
{"formula": "La2CuZnSi2", "space_group": "P-6m2", "property": "orbital make-up of the electronic states", "method": {"name": "r²SCAN, with Löwdin's projections of the states", "program": "our DFT code", "known_error": "In our tests on 61 crystals, our DFT code and VASP agreed within 0.05 eV on a centre and 1 point on a share nine times in ten, but another choice of orbitals often changes a share by 10 to 60% of itself, and typically moves a centre by 0.1 eV, or by 0.3 for an early metal's d and 0.7 for a metal's p."}, "notes": ["Our DFT code projects the states on free atoms' orbitals, made orthogonal by Löwdin's method, and our own script averages over energy, so counts and shares are approximate.", "A shell's centre is the mean energy of the middle 80% of its filled states, over all its element's atoms, and its marks are the means around their 10% and 90% points. Its count includes its share of the bonds, so a formally empty shell has one too.", "In our tests against measurement (in arXiv:1505.05245 and arXiv:2007.11150), r²SCAN put the d states of Zn and Cd 1.6 to 3.2 eV too high.", "Energies are from the Fermi level, and states are counted down to −12 eV, or −17 for La 5d, Zn 3d and Si 3p. A shell may have gaps between its marks, so its centre is a mean and needn't be a level. Weight in a distant band can pull a mark far out, and the centre too.", "Densities of states are of both spins, and are converged to about 5%, except beside narrow peaks and in dips. Those at the Fermi level are averaged over about 0.1 eV, so beside a steep edge they take in its tail.", "The rest of the states lies in shells that aren't named, such as most elements' outer s, or in no orbital, as between the atoms. Most metals' empty p shells aren't projected on, so their neighbours' counts and shares take in part of that weight.", "The d shell of La is wide enough to take in part of the neighbours' states, so its weight in the filled states and at the Fermi level can be too high.", "The f shell of La is empty in the free atom, so its count is mixed in from other states, and its weight in the filled states and at the Fermi level depends much on the projection."], "caution": "The crystal's structure or ground state is in some doubt; see the notes after the results.", "values": {"filled_shells": {"La 5d": {"electrons_per_atom": 2.2, "centre_eV": -2.21, "lower_mark_eV": -6.9, "upper_mark_eV": -0.2}, "La 4f": {"electrons_per_atom": 0.2, "centre_eV": -1.71, "lower_mark_eV": -4.9, "upper_mark_eV": -0.3}, "Cu 3d": {"electrons_per_atom": 9.7, "centre_eV": -3.31, "lower_mark_eV": -3.9, "upper_mark_eV": -2.5}, "Zn 3d": {"electrons_per_atom": 9.9, "centre_eV": -7.58, "lower_mark_eV": -8.0, "upper_mark_eV": -7.2}, "Si 3p": {"electrons_per_atom": 3.4, "centre_eV": -2.22, "lower_mark_eV": -4.9, "upper_mark_eV": -0.8}}, "states_at_the_fermi_level_per_eV_per_atom": 0.73, "mean_states_per_eV_per_atom_in_ranges_from_the_fermi_level": {"−1.5 to 0 eV": 0.64, "−0.3 to 0 eV": 0.58, "0 to 0.3 eV": 0.74, "0 to 1.5 eV": 0.39}, "shares_at_the_fermi_level_percent": {"La 5d": 66, "Si 3p": 14, "La 4f": 4, "Cu 3d": 3, "the rest": 13}, "states_at_the_fermi_level_per_eV_per_atom_of_its_element": {"La 5d": 1.44, "La 4f": 0.079, "Cu 3d": 0.15, "Zn 3d": 0.015, "Si 3p": 0.3}}, "structure": {"cell": {"a": 4.198, "c": 8.681}, "sites": [["La", "2g", 0, 0, 0.2401], ["Cu", "1c", "1/3", "2/3", 0], ["Zn", "1f", "2/3", "1/3", 0.5], ["Si", "1d", "1/3", "2/3", 0.5], ["Si", "1e", "2/3", "1/3", 0]], "relaxed_in": "r²SCAN", "starting_structure": "a calculated one from the Open Quantum Materials Database"}, "ground_state": {"method": "r²SCAN", "program": "our DFT code", "energy_above_hull_meV_per_atom": 6, "magnetic_order": "ferromagnetic", "kind_of_order_is_decided_in_this_method": false}, "notes_on_the_results": {"notes": ["Within 1.5 eV of the Fermi level the density of states, per eV and atom and averaged over about 0.1 eV, is highest (1.10) at −1.20 eV. It stays above half of that from −1.43 to −0.78 eV. Within 1.5 eV of the Fermi level it is lowest (0.11) at +1.05 eV.", "The remaining notes are on the crystal's structure and ground state.", "The magnetic order is undecided, since the lowest states are too close to rank with confidence. DFT often gives a metal weak moments that the real one lacks, so this one's may not be real."]}, "run_times": {"this_property": ["Our DFT code, r²SCAN single point with density of states (6 atoms, 400 k-points, 2,592-point k-mesh for the density of states, spin-polarised): 31 s on 16 vCPUs (AMD EPYC)."]}}